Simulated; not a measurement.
{"formula": "Sr3Pd7In2", "space_group": "R-3m", "property": "orbital make-up of the electronic states", "method": {"name": "r²SCAN, with Löwdin's projections of the states", "program": "our DFT code", "known_error": "In our tests on 61 crystals, our DFT code and VASP agreed within 0.05 eV on a centre and 1 point on a share nine times in ten, but another choice of orbitals often changes a share by 10 to 60% of itself, and typically moves a centre by 0.1 eV, or by 0.3 for an early metal's d and 0.7 for a metal's p."}, "notes": ["Our DFT code projects the states on free atoms' orbitals, made orthogonal by Löwdin's method, and our own script averages over energy, so counts and shares are approximate.", "A shell's centre is the mean energy of the middle 80% of its filled states, over all its element's atoms, and its marks are the means around their 10% and 90% points. Its count includes its share of the bonds, so a formally empty shell has one too.", "Energies are from the Fermi level, and states are counted down to −12 eV, or −17 for In 5s and In 5p. A shell may have gaps between its marks, so its centre is a mean and needn't be a level. Weight in a distant band can pull a mark far out, and the centre too.", "Densities of states are of both spins, and are converged to about 5%, except beside narrow peaks and in dips. Those at the Fermi level are averaged over about 0.1 eV, so beside a steep edge they take in its tail.", "The rest of the states lies in shells that aren't named, such as most elements' outer s, or in no orbital, as between the atoms. Most metals' empty p shells aren't projected on, so their neighbours' counts and shares take in part of that weight.", "The empty d shell of Sr is projected on for the shares, and not for the counts.", "The d shell of Sr is wide enough to take in part of the neighbours' states, so its weight at the Fermi level can be too high.", "These states are calculated without spin–orbit coupling, which would split In 5p."], "values": {"filled_shells": {"Pd 4d": {"electrons_per_atom": 9.5, "centre_eV": -2.76, "lower_mark_eV": -4.1, "upper_mark_eV": -1.4}, "In 5s": {"electrons_per_atom": 1.2, "centre_eV": -6.02, "lower_mark_eV": -8.1, "upper_mark_eV": -1.2}, "In 5p": {"electrons_per_atom": 2.2, "centre_eV": -3.21, "lower_mark_eV": -5.9, "upper_mark_eV": -0.4}}, "states_at_the_fermi_level_per_eV_per_atom": 0.4, "mean_states_per_eV_per_atom_in_ranges_from_the_fermi_level": {"−1.5 to 0 eV": 0.52, "−0.3 to 0 eV": 0.43, "0 to 0.3 eV": 0.38, "0 to 1.5 eV": 0.4}, "shares_at_the_fermi_level_percent": {"Pd 4d": 33, "In 5p": 22, "Sr 4d": 20, "In 5s": 3, "the rest": 22}, "states_at_the_fermi_level_per_eV_per_atom_of_its_element": {"Sr 4d": 0.31, "Pd 4d": 0.22, "In 5s": 0.072, "In 5p": 0.53}}, "structure": {"cell": {"a": 5.744, "c": 26.147}, "sites": [["Sr", "3a", 0, 0, 0], ["Sr", "6c", 0, 0, 0.1401], ["Pd", "3b", 0, 0, 0.5], ["Pd", "18h", 0.1657, 0.8343, 0.4153], ["In", "6c", 0, 0, 0.3325]], "relaxed_in": "r²SCAN", "starting_structure": "a calculated one from the Alexandria database"}, "ground_state": {"method": "r²SCAN", "program": "our DFT code", "energy_above_hull_meV_per_atom": 31, "magnetic_order": "none"}, "notes_on_the_results": {"notes": ["Within 1.5 eV of the Fermi level the density of states, per eV and atom and averaged over about 0.1 eV, is highest (1.11) at the lower end of that range. Within 1.5 eV of the Fermi level it is lowest (0.36) at +0.70 eV."]}, "run_times": {"this_property": ["Our DFT code, r²SCAN single point with density of states, 2 runs (12 atoms, 7×7×7 k-mesh, 14×14×14 k-mesh for the density of states): 29 to 37 s each on 16 vCPUs (AMD EPYC).", "Of these, the runs added for the analysis of the shells (methods run: r²SCAN) used 7.7 vCPU-minutes.", "Of these, the runs added for the analysis of the Fermi level (methods run: r²SCAN) used 9.9 vCPU-minutes.", "A calculation may also rest on runs that weren't added for it."]}}